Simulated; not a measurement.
{"formula": "CsSmSiS4", "space_group": "P2_12_12_1", "property": "point defect", "of": {"defect": "Co on Sm's site"}, "method": {"name": "DD-RSH-CAM supercell at one k-point, with the atoms held where r²SCAN+rVV10 left them after a search in PBEsol, and corrected for its size", "program": "VASP 6.6.1, with our DFT code for the band gap and the permittivities, and pydefect 0.10.1 for the correction", "known_error": "Only four levels of V to Ni in semiconductors were checked, which were 0.5 eV from measured ones on average and up to 1.2."}, "notes": ["Charges from +4 to −2 were calculated, in a supercell of 112 atoms whose images lie 13.4 Å apart. There, at one mean-value k-point, away from Γ, VASP relaxed 37 defect structures with PBEsol, and then, with r²SCAN+rVV10, the best at each charge that the defect held. A relaxation stops, often at its first step in the second functional, once it is predicted to gain under 4 meV more in the first or 8 meV in the second, and that gain is counted. One that runs out of steps may have up to 50 meV left. The size correction (after Kumagai and Oba) uses a static permittivity of 6.3 to 11.0 by axis.", "Where Co has a partly filled d or f shell, its levels are less sure, since its structures and spins come from semilocal functionals, and a hybrid too can misplace such a shell.", "An electron that might trap itself beside it wasn't sought. Only the nearest neighbours are listed, so longer bonds may be left out.", "The remaining notes are on the crystal's structure and ground state.", "Sm is calculated as trivalent, with its 4f electrons held in the core, so their moment and levels are left out. Its PAW file is pslibrary's, regenerated with an added f projector that was set by agreement with VASP.", "Sm's empty 4f level may really lie below the conduction band, and narrow the gap.", "The gap in r²SCAN+rVV10 is usually too narrow, unless a real 4f level lies inside it."], "caution": "Some of these results are doubtful; see the notes after them.", "structure": {"cell": {"a": 6.378, "b": 6.708, "c": 17.629}, "sites": [["Cs", "4a", -0.0032, 0.0098, 0.0325], ["Sm", "4a", 0.2069, 0.5164, 0.728], ["Si", "4a", 0.2109, 0.0182, 0.3353], ["S", "4a", 0.0517, 0.5147, 0.0933], ["S", "4a", 0.0698, 0.7489, 0.8564], ["S", "4a", 0.1061, 0.246, 0.8482], ["S", "4a", 0.1181, 0.0651, 0.221]], "relaxed_in": "r²SCAN+rVV10", "starting_structure": "a measured one from the Crystallography Open Database"}, "values": {"host_band_gap_eV": 4.68, "stable_charges": [2, -1], "transition_levels": [{"charges": "+2/-1", "above_valence_band_eV": 1.22, "below_conduction_band_eV": 3.45}]}, "ground_state": {"method": "r²SCAN+rVV10", "program": "our DFT code", "energy_above_hull_meV_per_atom": 0, "magnetic_order_without_4f_moments": "none"}, "notes_on_the_results": {"notes": ["VASP then ran DD-RSH-CAM on five of the defect's structures and on the perfect cell, with the atoms held. Those are the states that were stable in r²SCAN or might become so, with any other spin that lay lowest in PBEsol but that neither of the two could hold, and the hybrid hasn't tested any other charge. The valence-band top is the perfect cell's highest level, moved by r²SCAN's step from its k-point to the true top, and the gap of 4.7 eV is DD-RSH-CAM's by our DFT code. The 4f electrons of Sm are held in the core, so any band edge, level or trapping that they would bring is left out. DD-RSH-CAM's share of exact exchange falls from 100% at short range to 23% at long range, which is the inverse of the crystal's electronic permittivity, and is half way between at 0.4 Å.", "As the Fermi level rises through the gap, the defect's charge goes from +2 to −1. (+2/−1) lies 1.22 eV above the valence-band top and 3.45 eV below the conduction-band bottom. It takes more than one electron at once (negative U), and there the charge +1 lies 1.17 eV higher and 0 lies 0.27 eV higher.", "Counting from the valence-band top, the study from r²SCAN+rVV10's energies, in HSE06's gap of 3.8 eV, has (+2/0) at 0.74 eV; (0/−1) at 1.57 eV; (−1/−2) at 3.17 eV. That puts (+2/0) 3.08 eV, (0/−1) 2.25 eV and (−1/−2) 0.65 eV below HSE06's conduction-band bottom.", "At a charge of −1, with three unpaired electrons and 97% of the atoms' spin on one Co, it has 5 S at 2.41 to 2.53 Å and 1 Si at 3.07 Å, where Sm had 7 S at 2.83 to 3.02 Å and 2 Si at 3.36 to 3.41 Å (of which 1 Si is now 3.74 Å away and 2 S are now 4.00 to 4.08 Å away), and lies 1.3 Å off the site, and one S atom has moved 1.1 Å off its site. At a charge of +2, with two unpaired electrons and 82% of the atoms' spin on one Co, it has 5 S at 2.23 to 2.48 Å and 1 Si at 3.04 Å, where Sm had 7 S at 2.83 to 3.02 Å and 2 Si at 3.36 to 3.41 Å (of which 1 Si is now 3.63 Å away and 2 S are now 3.19 to 3.70 Å away), and lies 1.2 Å off the site, and 2 S atoms have moved 1.1 to 1.2 Å off their sites, and two S have formed a bond of 2.10 Å.", "At a charge of +2, DD-RSH-CAM leaves a force of 1.4 eV/Å, net of any in the perfect cell, on an atom, so that state might gain up to some tenths of an eV by relaxing.", "In r²SCAN another spin lay about as low at a charge of +2 and −1. The hybrid may not have been run with that spin, so such a charge may be more stable than it seems here."]}, "run_times": {"this_property": ["Our DFT code, r²SCAN DFPT permittivity and Born charges with their ground state (28 atoms, 12 k-points, 72-point k-mesh for the field's response in a reduced basis): 62 s on one H100 GPU.", "Our DFT code, RPA@r²SCAN dielectric matrix at one q-point with its ground state (28 atoms, 2 k-points, 3,146 empty bands, 100 eV screening cutoff): 3.6 min on 16 vCPUs (AMD EPYC).", "Our DFT code, DD-RSH-CAM single point (28 atoms, 8 k-points): 1.9 min on 32 vCPUs (AMD EPYC).", "Our DFT code, DD-RSH-CAM's screened stand-in single point with band energies (28 atoms, 8 k-points, bands at 2 k-points): 4.8 min on 32 vCPUs (Intel Xeon).", "Our DFT code, r²SCAN single point, 2 runs (28 atoms): 24 s (12 k-points) and 89 s (60 k-points) on 4 vCPUs (Intel Xeon).", "Our DFT code, r²SCAN single point with band energies, 3 runs (28 atoms): from 26 s (12 k-points, bands at 13 k-points) to 70 s (36 k-points, bands at 4 k-points) on 4 vCPUs, summing to 2.3 min.", "Our DFT code, HSE06 single point with band energies (28 atoms, 8 k-points, bands at 2 k-points): 3.4 min on 32 vCPUs (Intel Xeon).", "Our DFT code, r²SCAN DFPT Γ-point phonons, permittivity and Born charges with their ground state (28 atoms, 12 k-points, 72-point k-mesh for the field's response in a reduced basis): 9.1 min on 16 vCPUs (AMD EPYC).", "pydefect, finite-size charge corrections, 45 runs: 2 to 4 s each on 4 vCPUs, summing to 1.9 min.", "Its runs, timed or not, include those on the perfect crystal, and the semilocal search for the defect's structures."]}}